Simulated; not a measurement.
{"formula": "Ag3Cu3P2S8", "space_group": "P1", "property": "electronic permittivity and Born charges", "method": {"name": "HSE06 perturbation theory, with the ions held, on the structure from r²SCAN", "program": "dft", "known_error": "In our tests of HSE06 on 19 crystals without moments, the electronic permittivity was typically 2% from the measured one, and at worst 35% too low."}, "notes": ["Those differ slightly, which adds to the error of any difference between the runs, and can by itself fail a check.", "The indices and the reflectance, at normal incidence, hold well below the gap and above the vibrations, and the polarisability is by Clausius and Mossotti's relation. A single permittivity is a mean over directions, and the single index and the reflectance follow from the mean electronic permittivity. The principal indices are listed lowest first, and the birefringence is their spread.", "Tensors have x along a and y in the plane of a and b, and a Born tensor is that of the atom at its site's listed position, with a row for each direction of the field. An element's sites are numbered in the structure's order.", "The structure's stability wasn't tested in HSE06.", "The remaining notes are on the crystal's structure and ground state.", "r²SCAN puts Cu's and Ag's filled d levels too high, so such a compound's gap is typically 0.6 to 1.1 eV too narrow, and can close."], "caution": "Some of these results are doubtful; see the notes after them.", "values": {"electronic_permittivity": 6.47, "refractive_index": 2.54, "principal_refractive_indices": [2.518, 2.53, 2.583], "birefringence": 0.065, "reflectance_below_the_gap": 0.19, "electronic_polarisability_Å3_per_formula_unit": 47.3, "electronic_permittivity_tensor": [[6.67, 0.01, 0.02], [0.01, 6.35, 0.03], [0.02, 0.03, 6.39]], "born_charges_e": [{"site": "Ag1", "mean": 1.07, "tensor": [[1.08, -0.1, -0.01], [0.01, 0.87, 0.01], [0, -0.02, 1.27]]}, {"site": "Ag2", "mean": 0.99, "tensor": [[1.02, 0, 0], [-0.05, 1.06, 0.05], [0.01, 0.01, 0.91]]}, {"site": "Ag3", "mean": 1.1, "tensor": [[1.11, 0.07, -0.02], [-0.02, 0.9, 0.02], [0.05, 0.01, 1.29]]}, {"site": "Cu1", "mean": 0.73, "tensor": [[0.73, -0.03, -0.03], [0, 0.78, 0.02], [0.1, -0.1, 0.69]]}, {"site": "Cu2", "mean": 0.84, "tensor": [[0.82, 0.07, -0.11], [-0.02, 0.91, -0.09], [0.07, 0.01, 0.78]]}, {"site": "Cu3", "mean": 0.82, "tensor": [[0.82, 0.03, 0.06], [0, 0.88, 0.02], [-0.06, -0.07, 0.76]]}, {"site": "P1", "mean": 2.87, "tensor": [[3.16, 0.02, 0.1], [-0.08, 2.54, -0.07], [0.01, -0.07, 2.9]]}, {"site": "P2", "mean": 2.88, "tensor": [[2.99, -0.16, -0.07], [-0.09, 2.73, -0.02], [-0.02, -0.03, 2.9]]}, {"site": "S1", "mean": -1.38, "tensor": [[-2.27, 0.02, 0.02], [0.17, -1.06, 0.02], [-0.01, 0, -0.8]]}, {"site": "S2", "mean": -1.35, "tensor": [[-1.01, 0.15, 0.27], [0.22, -1.1, -0.34], [0.32, -0.38, -1.94]]}, {"site": "S3", "mean": -1.38, "tensor": [[-1.27, -0.39, 0.02], [-0.46, -2.04, 0], [-0.04, -0.03, -0.83]]}, {"site": "S4", "mean": -1.48, "tensor": [[-1.15, 0.13, -0.36], [0.19, -1.13, 0.4], [-0.39, 0.51, -2.16]]}, {"site": "S5", "mean": -1.44, "tensor": [[-2.53, 0.04, 0.06], [-0.02, -0.96, 0.03], [-0.02, 0, -0.83]]}, {"site": "S6", "mean": -1.5, "tensor": [[-1.11, -0.1, 0.42], [-0.11, -1.19, 0.45], [0.36, 0.61, -2.18]]}, {"site": "S7", "mean": -1.36, "tensor": [[-1.1, -0.13, -0.28], [-0.19, -1.02, -0.39], [-0.32, -0.4, -1.94]]}, {"site": "S8", "mean": -1.43, "tensor": [[-1.29, 0.36, -0.06], [0.45, -2.17, -0.12], [-0.03, -0.05, -0.82]]}]}, "structure": {"cell": {"a": 6.261, "b": 6.365, "c": 7.705, "alpha": 89.59, "beta": 89.63, "gamma": 89.48}, "sites": [["Ag", "1a", 0, 0, 0], ["Ag", "1a", 0.0079, 0.474, 0.7398], ["Ag", "1a", 0.4834, 0.2983, 0.4914], ["Cu", "1a", 0.0023, 0.4863, 0.2464], ["Cu", "1a", 0.4877, 0.8577, 0.7512], ["Cu", "1a", 0.494, 0.8416, 0.2468], ["P", "1a", 0.4944, 0.3482, 0.0019], ["P", "1a", 0.9805, 0.974, 0.4919], ["S", "1a", 0.313, 0.9351, 0.4967], ["S", "1a", 0.3624, 0.5026, 0.2161], ["S", "1a", 0.4001, 0.0326, 1.0012], ["S", "1a", 0.4005, 0.5022, 0.7772], ["S", "1a", 0.821, 0.363, 0.0141], ["S", "1a", 0.8521, 0.8471, 0.7159], ["S", "1a", 0.859, 0.8161, 0.278], ["S", "1a", 0.8894, 0.2846, 0.4752]], "relaxed_in": "r²SCAN", "starting_structure": "a calculated one from the Materials Project"}, "ground_state": {"method": "r²SCAN", "program": "dft", "energy_above_hull_meV_per_atom": 6, "magnetic_order": "none"}, "notes_on_the_results": {"notes": ["The field's k-mesh was a little too coarse. So HSE06's response is corrected by two thirds of the change that r²SCAN shows from that mesh to a converged one, since HSE06's electronic permittivity changed by about that share in our tests. Uncorrected, the mean electronic permittivity is 6.42.", "Where the gap without exact exchange is narrow or closed, as it is here, HSE06's electronic permittivity can be far off."]}, "run_times": {"this_property": ["HSE06 single point (16 atoms, 16 k-points): 32 s on 16 vCPUs (AMD EPYC).", "HSE06 DFPT permittivity and Born charges with their ground state (16 atoms, 16 k-points): 16 min on 16 vCPUs (AMD EPYC).", "HSE06 DFPT permittivity and Born charges with their ground state (16 atoms, 60 k-points): 28 min on 32 vCPUs (AMD EPYC).", "r²SCAN DFPT permittivity and Born charges with their ground state, 2 runs (16 atoms): 90 s (16 k-points) and 4.0 min (60 k-points) on 16 vCPUs (AMD EPYC).", "r²SCAN DFPT permittivity and Born charges with their ground state (16 atoms, 54 k-points, further k-points of its own for the field's response): 1.7 min on 16 vCPUs (AMD EPYC).", "Together these used 21 vCPU-hours."]}}